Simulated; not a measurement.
{"formula": "Ti3Sn7O20", "space_group": "Cmmm", "property": "Seebeck coefficient against doping and temperature", "of": {"carriers": "holes"}, "method": {"name": "Boltzmann equation at a constant relaxation time, on r²SCAN's bands with spin–orbit coupling", "program": "The DFT code and BoltzTraP2 26.3.1", "known_error": "In our only tests with gaps over 1 eV in r²SCAN, on three oxides and TiCoSb, whose gaps reach 2.2 eV, it fell short of all 14 measured coefficients, typically by a third. Our checks add no k-points between the lines that a note describes, so a value can occasionally be off by several times what they show, above all where many bands cross near an edge, as in a supercell."}, "notes": ["Each mass is that of one parabolic band with as many holes and the same conductivity or Seebeck coefficient.", "The values without an axis are for grains of all orientations side by side.", "While one sign of carrier conducts, the coefficient depends on how the relaxation time changes with energy, and not on its length. The second set of values has scattering in proportion to the density of states, which in doped crystals missed measurements by more, nearly always falling short, and sometimes had the wrong sign.", "Doping only moves the Fermi level in the static crystal's bands, which is crude at 10²¹ per cm³. Phonon drag and polarons are left out, and whether the crystal can be so doped or so heated isn't calculated.", "The remaining notes are on the crystal's structure and ground state.", "The gap in r²SCAN is typically 20 to 30% too narrow, by our tests."], "structure": {"cell": {"a": 6.657, "b": 6.662, "c": 15.678}, "sites": [["Ti", "2a", 0, 0, 0], ["Ti", "4l", 0, 0.5, 0.2995], ["Sn", "2c", 0.5, 0, 0.5], ["Sn", "4k", 0, 0, 0.1993], ["Sn", "4k", 0, 0, 0.3975], ["Sn", "4l", 0, 0.5, 0.0995], ["O", "4h", 0.1942, 0, 0.5], ["O", "4i", 0, 0.2972, 0], ["O", "8n", 0, 0.3088, 0.2032], ["O", "8n", 0, 0.3092, 0.3955], ["O", "8o", 0.1912, 0, 0.0959], ["O", "8o", 0.2029, 0, 0.2987]], "relaxed_in": "r²SCAN", "starting_structure": "a calculated one from the Materials Project"}, "values": {"net_doping_per_cm3": [1e+18, 1e+19, 1e+20, 1e+21], "seebeck_coefficient_microvolt_per_K": {"300 K": [548, 351, 165, 52], "600 K": [644, 446, 253, 95], "900 K": [701, 503, 308, 133]}, "seebeck_coefficient_with_scattering_by_density_of_states_microvolt_per_K": {"300 K": [504, 308, 129, 20], "600 K": [591, 394, 202, 43], "900 K": [640, 442, 247, 70]}, "seebeck_coefficient_by_axis_microvolt_per_K": {"a": {"300 K": [558, 361, 174, 47], "600 K": [645, 447, 252, 90], "900 K": [698, 499, 304, 128]}, "b": {"300 K": [556, 359, 172, 49], "600 K": [645, 447, 253, 96], "900 K": [701, 502, 307, 134]}, "c": {"300 K": [508, 310, 122, 71], "600 K": [637, 440, 257, 105], "900 K": [711, 513, 320, 144]}}, "conductivity_over_relaxation_time_1e18_per_ohm_m_s": {"300 K": [0.015, 0.15, 1.4, 12], "600 K": [0.013, 0.13, 1.3, 11], "900 K": [0.012, 0.12, 1.2, 10]}, "conductivity_over_relaxation_time_by_axis_1e18_per_ohm_m_s": {"a": {"300 K": [0.018, 0.18, 1.8, 15], "600 K": [0.017, 0.17, 1.7, 14], "900 K": [0.015, 0.15, 1.5, 13]}, "b": {"300 K": [0.018, 0.18, 1.7, 15], "600 K": [0.016, 0.16, 1.6, 14], "900 K": [0.015, 0.15, 1.4, 12]}, "c": {"300 K": [0.0085, 0.083, 0.64, 6.9], "600 K": [0.006, 0.059, 0.56, 5.8], "900 K": [0.0054, 0.054, 0.53, 5.1]}}, "fermi_level_below_the_valence_band_top_eV": {"300 K": [-0.1, -0.04, 0.03, 0.2], "600 K": [-0.26, -0.14, -0.01, 0.19], "900 K": [-0.45, -0.27, -0.08, 0.16]}, "conductivity_mass_in_electron_masses": {"300 K": [1.9, 1.9, 2.0, 2.3], "600 K": [2.1, 2.2, 2.2, 2.5], "900 K": [2.4, 2.4, 2.4, 2.8]}, "seebeck_mass_in_electron_masses": {"300 K": [1.5, 1.5, 1.5, 1.8], "600 K": [1.6, 1.6, 1.6, 1.7], "900 K": [1.7, 1.7, 1.7, 1.7]}, "highest_power_factor_over_relaxation_time_1e10_W_per_m_K2_s": {"300 K": 4.0, "600 K": 11, "900 K": 18}, "doping_at_that_power_factor_per_cm3": {"300 K": 6e+20, "600 K": 5e+20, "900 K": 7e+20}, "seebeck_coefficient_at_that_power_factor_microvolt_per_K": {"300 K": 73, "600 K": 134, "900 K": 154}, "with_a_coefficient_of_at_least_100_microvolt_per_K": {"highest_power_factor_over_relaxation_time_1e10_W_per_m_K2_s": {"300 K": 3.8}, "doping_at_that_power_factor_per_cm3": {"300 K": 1e+20}, "seebeck_coefficient_at_that_power_factor_microvolt_per_K": {"300 K": 144}}, "gap_of_these_bands_eV": 2.38}, "ground_state": {"method": "r²SCAN", "program": "dft", "energy_above_hull_meV_per_atom": 30, "magnetic_order": "none"}, "notes_on_the_results": {"notes": ["The bands have a gap of 2.38 eV, against a gap of 2.38 eV without spin–orbit coupling.", "The sums count the calculated bands' states within 1.2 eV of the band edges, with BoltzTraP2's limit on the Fermi function's argument (fd._FD_XMAX) set to 60. For the second set, our script finds the mean squared velocity at each energy in bins of 0.005 meV, on up to eight randomly shifted k-meshes.", "BoltzTraP2 interpolated the bands from 297 k-points that symmetry leaves distinct, and misses further points near the edges by about 1 meV. The crystal's lattice planes lie up to 15.7 Å apart, so each k-point near a band edge was put on a line of 16 across the zone, at right angles to those planes. As a check, the sums were repeated with lines of half as many, and with a Fourier series that is smoother from one line to the next, each time with other random shifts. That changes the given tables of Seebeck coefficients and conductivities by 2% or less, with a coefficient's size taken as at least 86 μV/K and at most 500.", "The highest power factor is sought among the dopings of 10¹⁷ to 10²¹ per cm³ that give the coefficient the carriers' own sign, and leave the Fermi level within 0.5 eV of the gap. At 300 K its coefficient is under 100 μV/K in size, so the carriers' own conduction of heat would leave a poor thermoelectric."]}, "run_times": {"this_property": ["r²SCAN+SOC single point with band energies, 2 runs (30 atoms, 32 k-points): 4 s (bands at 32 k-points) and 4 s (bands at 58 k-points) on one H100 GPU.", "r²SCAN+SOC single point with band energies, 2 runs (30 atoms, 32 k-points): 88 s (bands at 119 k-points) and 98 s (bands at 118 k-points) on 16 vCPUs (Intel Xeon).", "BoltzTraP2, band interpolation and Boltzmann transport, 3 runs (30 atoms, 23 bands): from 16 s (165 irreducible k-points) to 31 s (297 irreducible k-points) on 4 vCPUs (AMD EPYC), summing to 66 s.", "Together these used 54 vCPU-minutes and 8 s of an H100."]}}